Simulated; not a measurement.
{"formula": "V2MoSe2S4", "space_group": "P3m1", "property": "surface energy and work function", "of": {"face": "(0 0 0 1)", "terminations": ["S, with V at 1.47 Å, S at 2.94 Å and Se at 6.11 Å beneath it as cut", "S, with V at 1.47 Å, S at 2.94 Å and Se at 6.67 Å beneath it as cut"]}, "method": {"name": "r²SCAN+rVV10 on a slab", "program": "dft", "known_error": "In our r²SCAN tests on four faces of Fe and Ni, work functions were 0.25 to 1.0 eV too low, and Fe's mean surface energy matched measurement; other magnets' are untested."}, "notes": ["The slab was started in the crystal's magnetic order, and no other was tried at the face.", "The surface stress is rough: in our test on one face of a metal, it went from 0.8 to 1.9 N/m with the mesh and the thickness.", "Layers, chains or molecules can stay where the learned potential left them, with forces under the limit, so the outer atoms' moves are unsure.", "The moments are sizes, for each element's outermost atoms, however deep those lie. Each is within a sphere whose radius is about 0.4 of its atom's shortest bond, so a change in that bond at the face changes the value by that alone.", "The cut breaks no bond between nearest neighbours.", "The slab's two sides differ, so its energy and stress are their means, and any pair of numbers is in the order of the terminations.", "The slab is bare and stoichiometric. A learned potential (PET-OMat) chose its cut and starting positions, from which r²SCAN+rVV10 relaxed it, with its middle held. A reconstruction may have been missed, and no other thickness was tried.", "The remaining notes are on the crystal's structure and ground state.", "r²SCAN+rVV10 can give a metal moments that are too large, or that the real one lacks, and can choose the wrong order."], "caution": "The crystal's structure or ground state is in some doubt; see the notes after the results.", "values": {"mean_surface_energy_J_per_m2": 0.18, "cleavage_energy_meV_per_A2": 22.5, "work_function_eV": [5.91, 5.92], "mean_tensile_surface_stress_averaged_over_directions_N_per_m": 0.0, "outer_atoms_move_out_from_slab_middle_A": [{"S": 0.0}, {"S": 0.01}], "moment_within_spheres_of_topmost_atoms_μB": [{"V": 0.92}, {"V": 0.93}], "their_moment_within_spheres_in_the_crystal_μB": [{"V": 0.93}, {"V": 0.94}]}, "structure": {"cell": {"a": 3.221, "c": 19.275}, "sites": [["V", "1a", 0, 0, 0], ["V", "1b", "1/3", "2/3", 0.3143], ["Mo", "1a", 0, 0, 0.6426], ["Se", "1b", "1/3", "2/3", 0.555], ["Se", "1b", "1/3", "2/3", 0.7301], ["S", "1a", 0, 0, 0.2381], ["S", "1a", 0, 0, 0.3906], ["S", "1b", "1/3", "2/3", 0.0763], ["S", "1b", "1/3", "2/3", 0.9237]], "relaxed_in": "r²SCAN+rVV10", "starting_structure": "a calculated one from the Alexandria database", "slab": {"atoms": 9, "thickness_A": 19.3, "surface_cell": {"a": 3.22, "b": 3.22, "gamma": 120.0}}}, "ground_state": {"method": "r²SCAN+rVV10", "program": "dft", "energy_above_hull_meV_per_atom": 56, "magnetic_order": "ferrimagnetic", "kind_of_order_is_decided_in_this_method": false}, "notes_on_the_results": {"notes": ["The slab has a gap of 0.10 eV, at whose middle the Fermi level is taken.", "Another cut of this face gives 0.13 J/m², as the mean of its two sides.", "The remaining notes are on the crystal's structure and ground state.", "The magnetic order is undecided, since the lowest states are too close to rank with confidence. Its opposed V moments are equal, as in an antiferromagnet, and it counts as ferrimagnetic only because no symmetry relates their sites.", "The ground state's bands, in r²SCAN+rVV10, touch or overlap only slightly, and that functional can close a real gap."]}, "run_times": {"this_property": ["The learned potential PET-OMat, first guess at the structure, which DFT may not use (9 atoms): 17 s on 4 vCPUs (AMD EPYC).", "The learned potential PET-OMat, screening and relaxations of candidate slabs (at most 96 atoms, 15 faces): 3.0 min on 16 vCPUs (Intel Xeon).", "r²SCAN+rVV10 relaxation in a fixed cell, 2 runs (9 atoms, 144 k-points, spin-polarised, cell with vacuum): 17 s (3 steps) and 31 s (4 steps) on 16 vCPUs.", "r²SCAN+rVV10 single point, 3 runs (9 atoms, spin-polarised): from 8 s (289 k-points, cell with vacuum) to 38 s (1,156 k-points) on 16 vCPUs, summing to 57 s.", "r²SCAN+rVV10 single point with band energies, 2 runs (9 atoms, 289 k-points, bands at 19 k-points, spin-polarised, cell with vacuum): 16 to 29 s each on 16 vCPUs.", "Together these used 90 vCPU-minutes.", "These runs were for 2 cuts of its faces together."]}}